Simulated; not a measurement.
{"formula": "La3As2O7Cl", "space_group": "P4_2/mnm", "property": "phonon spectrum", "method": {"name": "harmonic phonons by finite displacements in r²SCAN", "program": "Our DFT code for the forces and phonopy 4.13 for the interpolation, with our own scripts for the force constants and sums", "known_error": "In our tests of r²SCAN, 11 of 136 crystals with a measured structure had an imaginary mode, and in 7 crystals whose lowest mode was at 20i to 73i cm⁻¹, VASP's lay within 9 cm⁻¹ of it."}, "notes": ["The force constants are from frozen waves at 6 distinct wavevectors, on a superlattice that is at least 11 Å across.", "The LO–TO splitting is from Born charges and ε∞ found by perturbation theory in our DFT code with r²SCAN.", "The zone's boundary is listed only where a wave doubles the cell.", "The dispersion's lines are in the reciprocal axes of the conventional cell, and run from Γ up to the wave that doubles the primitive cell. A point with * is interpolated, which is least sure for the lowest branches, and can make a real mode imaginary. At ζ = 0 the longitudinal modes have their shift for that direction. Only the lowest and the highest modes are listed, and … stands for the rest.", "A negative frequency is an imaginary one.", "The remaining notes are on the crystal's structure and ground state.", "The gap in r²SCAN is typically 20 to 30% too narrow, by our tests."], "caution": "Some of these results are doubtful; see the notes after them.", "structure": {"cell": {"a": 13.055, "c": 5.583}, "sites": [["La", "4f", 0.2326, 0.2326, 0], ["La", "8i", 0.051, 0.6369, 0], ["As", "8i", 0.2894, 0.5213, 0], ["O", "4d", 0, 0.5, 0.25], ["O", "8i", 0.2079, 0.4142, 0], ["O", "16k", 0.0862, 0.2769, 0.2633], ["Cl", "4g", 0.1674, 0.8326, 0]], "relaxed_in": "r²SCAN", "starting_structure": "a calculated one from the Materials Project"}, "values": {"has_imaginary_modes": true, "most_imaginary_frequency_cm-1": -47, "most_imaginary_at": "Γ", "highest_frequency_cm-1": 798, "optical_frequencies_at_gamma_cm-1": [-47, -28, 21, 21, 37, 46, 62, 67, 67, 73, 73, 76, 78, 78, 82, 82, 84, 88, 89, 91, 92, 92, 93, 93, 94, 96, 96, 100, 100, 101, 103, 114, 114, 114, 119, 126, 126, 126, 129, 131, 131, 133, 134, 135, 137, 137, 140, 144, 146, 146, 146, 147, 148, 148, 148, 152, 152, 158, 158, 161, 161, 164, 166, 167, 170, 174, 174, 180, 180, 185, 186, 194, 194, 195, 197, 200, 204, 204, 205, 209, 210, 210, 215, 216, 222, 226, 226, 231, 232, 245, 269, 269, 296, 303, 304, 322, 322, 322, 322, 358, 358, 367, 369, 369, 370, 370, 372, 373, 374, 374, 378, 378, 380, 396, 411, 411, 414, 429, 429, 435, 451, 504, 504, 508, 508, 508, 510, 529, 536, 579, 581, 581, 584, 585, 587, 587, 588, 603, 610, 633, 633, 662, 689, 689, 733, 740, 754, 761, 761, 777, 777, 778, 798], "frequencies_at_zone_boundary_cm-1": {"X": [-42, -42, 19, 19, 32, 32, 39, 39, 47, 47, 63, 63, 67, 67, 80, 80, 80, 80, 87, 87, 88, 88, 88, 88, 92, 92, 94, 94, 102, 102, 102, 102, 108, 108, 112, 112, 114, 114, 124, 124, 126, 126, 132, 132, 134, 134, 139, 139, 140, 140, 141, 141, 147, 147, 149, 149, 151, 151, 154, 154, 155, 155, 158, 158, 165, 165, 166, 166, 173, 173, 181, 181, 187, 187, 194, 194, 197, 197, 204, 204, 206, 206, 208, 208, 211, 211, 219, 219, 229, 229, 239, 239, 272, 272, 284, 284, 304, 304, 322, 322, 322, 322, 363, 363, 366, 366, 369, 369, 371, 371, 376, 376, 377, 377, 377, 377, 402, 402, 420, 420, 436, 436, 451, 451, 505, 505, 505, 505, 509, 509, 532, 532, 580, 580, 582, 582, 586, 586, 588, 588, 606, 606, 644, 644, 690, 690, 719, 719, 743, 743, 766, 766, 773, 773, 793, 793], "M": [-40, -40, -10, -10, 29, 29, 42, 42, 58, 58, 63, 63, 75, 75, 76, 76, 76, 76, 80, 80, 81, 81, 89, 89, 92, 92, 95, 95, 103, 103, 111, 111, 113, 113, 114, 114, 115, 115, 122, 122, 123, 123, 131, 131, 133, 133, 140, 140, 140, 140, 140, 140, 144, 144, 149, 149, 150, 150, 152, 152, 155, 155, 158, 158, 166, 166, 166, 166, 166, 166, 182, 182, 184, 184, 196, 196, 200, 200, 205, 205, 207, 207, 208, 208, 209, 209, 219, 219, 228, 228, 239, 239, 275, 275, 291, 291, 304, 304, 322, 322, 322, 322, 356, 356, 369, 369, 372, 372, 373, 373, 374, 374, 374, 374, 378, 378, 403, 403, 406, 406, 443, 443, 452, 452, 502, 502, 508, 508, 509, 509, 533, 533, 581, 581, 581, 581, 587, 587, 587, 587, 606, 606, 637, 637, 709, 709, 710, 710, 745, 745, 752, 752, 782, 782, 792, 792], "Z": [52, 52, 59, 59, 63, 63, 71, 71, 73, 73, 73, 73, 76, 76, 77, 77, 78, 78, 84, 84, 89, 89, 90, 90, 98, 98, 100, 100, 102, 102, 109, 109, 110, 110, 113, 113, 116, 116, 119, 119, 122, 122, 128, 128, 140, 140, 141, 141, 144, 144, 148, 148, 152, 152, 156, 156, 157, 157, 161, 161, 161, 161, 170, 170, 171, 171, 189, 189, 190, 190, 190, 190, 194, 194, 208, 208, 208, 208, 211, 211, 213, 213, 216, 216, 218, 218, 218, 218, 234, 234, 234, 234, 254, 254, 266, 266, 333, 333, 336, 336, 344, 344, 345, 345, 357, 357, 359, 359, 367, 367, 369, 369, 385, 385, 396, 396, 421, 421, 436, 436, 442, 442, 444, 444, 474, 474, 481, 481, 492, 492, 501, 501, 596, 596, 598, 598, 599, 599, 603, 603, 644, 644, 645, 645, 689, 689, 702, 702, 741, 741, 762, 762, 767, 767, 786, 786], "A": [53, 53, 56, 56, 61, 61, 64, 64, 71, 71, 75, 75, 75, 75, 77, 77, 82, 82, 83, 83, 87, 87, 88, 88, 94, 94, 99, 99, 107, 107, 109, 109, 111, 111, 113, 113, 117, 117, 124, 124, 126, 126, 132, 132, 142, 142, 143, 143, 146, 146, 151, 151, 152, 152, 156, 156, 158, 158, 162, 162, 163, 163, 168, 168, 169, 169, 173, 173, 177, 177, 201, 201, 202, 202, 206, 206, 208, 208, 209, 209, 215, 215, 216, 216, 216, 216, 220, 220, 231, 231, 242, 242, 257, 257, 257, 257, 332, 332, 338, 338, 342, 342, 347, 347, 358, 358, 359, 359, 364, 364, 370, 370, 391, 391, 393, 393, 423, 423, 431, 431, 435, 435, 453, 453, 472, 472, 484, 484, 495, 495, 498, 498, 595, 595, 599, 599, 599, 599, 603, 603, 644, 644, 645, 645, 690, 690, 699, 699, 741, 741, 762, 762, 767, 767, 787, 787], "R": [57, 57, 57, 57, 64, 64, 66, 66, 68, 68, 72, 72, 74, 74, 76, 76, 80, 80, 83, 83, 90, 90, 91, 91, 97, 97, 98, 98, 102, 102, 109, 109, 110, 110, 116, 116, 118, 118, 120, 120, 128, 128, 129, 129, 137, 137, 139, 139, 148, 148, 149, 149, 155, 155, 155, 155, 158, 158, 159, 159, 164, 164, 165, 165, 171, 171, 178, 178, 189, 189, 190, 190, 202, 202, 206, 206, 210, 210, 210, 210, 214, 214, 215, 215, 218, 218, 218, 218, 234, 234, 235, 235, 259, 259, 259, 259, 335, 335, 335, 335, 344, 344, 344, 344, 358, 358, 359, 359, 367, 367, 368, 368, 391, 391, 392, 392, 426, 426, 427, 427, 444, 444, 447, 447, 477, 477, 477, 477, 497, 497, 498, 498, 596, 596, 597, 597, 601, 601, 602, 602, 643, 643, 646, 646, 691, 691, 699, 699, 741, 741, 762, 762, 768, 768, 786, 786]}, "dispersion_cm-1": {"(ζ, 0, 0)": {"ζ = 0": [-47, -28, 0, 0, 0, 21, 21, 37, 46, 62, 67, 67, 73, 73, 76, 78, 78, 81, 82, 84, "…", 765, 777, 778, 779, 798], "ζ = 1/4*": [-46, -35, -6, 17, 26, 29, 30, 40, 41, 56, 61, 68, 72, 72, 74, "…", 765, 770, 778, 786, 797], "ζ = 1/2": [-42, -42, 19, 19, 32, 32, 39, 39, 47, 47, 63, 63, 67, 67, 80, 80, 80, 80, 87, 87, 88, 88, 88, 88, 92, 92, 95, 95, 102, 102, 102, 102, "…", 719, 719, 743, 743, 766, 766, 773, 773, 793, 793]}, "(ζ, ζ, 0)": {"ζ = 0": [-47, -28, 0, 0, 0, 21, 21, 37, 46, 62, 67, 67, 73, 73, 76, 78, 78, 81, 82, 84, "…", 765, 777, 778, 779, 798], "ζ = 1/4*": [-45, -37, -12, 17, 24, 39, 39, 39, 45, 47, 66, 67, 67, 75, 76, 77, "…", 763, 774, 780, 789, 796], "ζ = 1/2": [-40, -40, -10, -10, 29, 29, 42, 42, 58, 58, 63, 63, 75, 75, 76, 76, 76, 76, 80, 80, 81, 81, 89, 89, 92, 92, 95, 95, 103, 103, "…", 710, 710, 745, 745, 752, 752, 782, 782, 792, 792]}, "(0, 0, ζ)": {"ζ = 0": [-28, 0, 0, 0, 21, 21, 37, 46, 54, 62, 67, 67, 73, 73, 76, 78, 78, 81, 81, 84, 88, 89, "…", 754, 761, 761, 777, 777, 778, 798], "ζ = 1/4*": [35, 35, 44, 44, 52, 54, 57, 62, 62, 63, 67, 67, 69, 77, 80, 86, 86, 88, 90, 90, 90, "…", 750, 761, 761, 773, 773, 777, 795], "ζ = 1/2": [52, 52, 59, 59, 63, 63, 71, 71, 73, 73, 73, 73, 76, 76, 77, 77, 78, 78, 83, 83, 89, 89, 90, 90, 98, 98, 100, 100, 102, 102, "…", 702, 702, 741, 741, 762, 762, 767, 767, 786, 786]}}, "density_of_states": {"bin_width_cm-1": 40, "percent_of_modes": [1, 8, 15, 14, 11, 10, 2, 1, 5, 7, 4, 2, 4, 1, 4, 2, 1, 2, 2, 3], "percent_imaginary": 0.3}, "mean_frequency_cm-1": null, "zero_point_energy_meV_per_atom": null, "vibrational_entropy_J_per_K_mol_atoms": null, "isochoric_heat_capacity_J_per_K_mol_atoms": null}, "ground_state": {"method": "r²SCAN", "program": "our DFT code", "energy_above_hull_meV_per_atom": 0, "magnetic_order": "none"}, "notes_on_the_results": {"notes": ["There are imaginary modes at 3 of the 6 wavevectors that were calculated. The lowest calculated mode is 47i cm⁻¹ at Γ. It has 38% of its kinetic energy on La, 36% on O and 19% on Cl, and moves the atoms mostly along c. O moves furthest. So the crystal would distort at 0 K, unless zero-point motion prevents it. Heat can make such a structure stable, which harmonic phonons can't show.", "The optical frequencies at Γ are without the shift of the longitudinal modes, which takes none above the highest.", "The sums over the modes don't count as values, since they need every mode to be real. With every imaginary mode, which is 0.3% of all, taken as a real one of the same size, the sums over the zone give a mean frequency of 285 cm⁻¹, a zero-point energy of 52.9 meV per atom, and at 298 K an entropy of 26.7 and a heat capacity of 20.6 J/(K·mol of atoms). The lowest gap in the spectrum runs from 296 to 303 cm⁻¹."]}, "run_times": {"this_property": ["Our DFT code, r²SCAN single point (52 atoms, 16 k-points): 83 s on 4 vCPUs (Intel Xeon).", "Our DFT code, r²SCAN single point, 102 runs: from 28 s (52 atoms, 16 k-points) to 4.7 min (104 atoms, 8 k-points) on 16 vCPUs, summing to 2.3 h.", "Our DFT code, r²SCAN DFPT permittivity and Born charges with their ground state (52 atoms, 12 k-points, further k-points of its own for the field's response): 1.8 min on 16 vCPUs (Intel Xeon).", "phonopy, phonon spectrum and thermal properties from given force constants (52 atoms): 11 s on 4 vCPUs (Intel Xeon).", "phonopy, phonon density of states from given force constants (52 atoms): 3 s on 4 vCPUs (Intel Xeon).", "phonopy, phonon dispersion from given force constants (52 atoms): 4 s on 4 vCPUs (Intel Xeon).", "Together these used 37 vCPU-hours."]}}